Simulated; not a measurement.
{"formula": "CoMnO3", "space_group": "C2/m", "property": "electric field gradients and quadrupole couplings", "method": {"name": "r²SCAN+U (U = 2.3 eV on Co and 1.7 eV on Mn)", "program": "dft", "known_error": "In our tests on 74 crystals, none a known magnet or with a U, 83 quadrupole couplings lay typically 10% from the measured ones, but small ones can be far off, and in four salts with nearly degenerate d orbitals Fe's Mössbauer splittings were mostly 1.6 to 3 times too large."}, "notes": ["The gradients are for atoms at rest. Vzz is the tensor's principal value of largest size. A coupling is the size of eQVzz/h, for the isotope's tabulated quadrupole moment Q (Stone, IAEA, INDC(NDS)-0833, 2021). A site's number counts its element's sites in the structure's order.", "The gradients are those of the magnetic state, whose order, uneven filling of the orbitals or slight distortion can give a site a gradient or an asymmetry that the structure's symmetry forbids. Where it makes a site's atoms differ, the largest is given. An NQR line leaves out the hyperfine field of that order, which would split it.", "The remaining notes are on the crystal's structure and ground state.", "In our tests on oxides, the gap in r²SCAN with a U missed measured ones by 0.5 eV on average, and was about as often too wide as too narrow.", "r²SCAN+U can choose the wrong magnetic order, or give one to a crystal that really has none."], "caution": "Some of these results are doubtful; see the notes after them.", "structure": {"cell": {"a": 10.761, "b": 2.902, "c": 6.707, "beta": 106.61}, "sites": [["Co", "4i", 0.1366, 0, 0.3484], ["Mn", "4i", 0.3437, 0, 0.1756], ["O", "4i", 0.0444, 0, 0.8037], ["O", "4i", 0.2901, 0, 0.87], ["O", "4i", 0.3426, 0, 0.4447]], "relaxed_in": "r²SCAN+U (U = 2.3 eV on Co and 1.7 eV on Mn)", "starting_structure": "a calculated one from the Materials Project"}, "values": {"sites": {"Co": {"Vzz_1e21_V_per_m2": -9.64, "asymmetry": 0.49, "Vzz_axis": "along b", "isotope": "59Co", "quadrupole_coupling_size_MHz": 97.9, "highest_NQR_line_MHz": 20.5}, "Mn": {"Vzz_1e21_V_per_m2": -4.08, "asymmetry": 0.54, "isotope": "55Mn", "quadrupole_coupling_size_MHz": 32.6, "highest_NQR_line_MHz": 9.29}, "O1": {"Vzz_1e21_V_per_m2": -9.17, "asymmetry": 0.31, "isotope": "17O", "quadrupole_coupling_size_MHz": 5.67, "highest_NQR_line_MHz": 1.67}, "O2": {"Vzz_1e21_V_per_m2": -0.94, "asymmetry": 0.86, "isotope": "17O", "quadrupole_coupling_size_MHz": 0.582, "highest_NQR_line_MHz": 0.158}, "O3": {"Vzz_1e21_V_per_m2": 7.08, "asymmetry": 0.15, "isotope": "17O", "quadrupole_coupling_size_MHz": 4.38, "highest_NQR_line_MHz": 1.31}}}, "ground_state": {"method": "r²SCAN+U", "program": "dft", "energy_above_hull_meV_per_atom": 85, "magnetic_order": "ferrimagnetic"}, "notes_on_the_results": {"notes": ["By Löwdin's projections, Co's d orbitals hold 7.23 electrons, and dxy + dx²−y² − (dxz + dyz)/2 − dz² is −0.44, with z along the axis of Vzz. These counts move charge from anions to cations, so they compare only between sites with like neighbours, and to about 0.03 electron. A positive imbalance makes Vzz more positive, but uneven p orbitals, which aren't counted, often outweigh it.", "Where the asymmetry is near 1, Vzz's sign and axis say little.", "The remaining notes are on the crystal's structure and ground state.", "The crystal's relaxation began in space group P-1 with 10 atoms in the primitive cell, and ended within 0.03 Å of the higher symmetry of space group C2/m.", "The crystal lies 85 meV per atom above another structure of this formula, one from the Materials Project in space group R-3.", "The electrons with a U may settle in several states, and this is the lowest that a search found in this cell."]}, "run_times": {"this_property": ["r²SCAN+U single point with electric field gradients (10 atoms, 432 k-points, spin-polarised): 30 s on 16 vCPUs (AMD EPYC).", "r²SCAN+U single point (10 atoms, 432 k-points, spin-polarised): 34 s on 16 vCPUs (AMD EPYC).", "Together these used 17 vCPU-minutes."]}}